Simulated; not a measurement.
{"formula": "Ba3Ga2ZrO8", "space_group": "P-3m1", "property": "lattice thermal conductivity", "of": {"temperature_K": 300}, "method": {"name": "harmonic phonons by finite displacements in r²SCAN", "program": "Our DFT code for the forces and phonopy 4.13 for the interpolation, with our own scripts for the force constants and sums", "known_error": "In our tests of r²SCAN, 11 of 136 crystals with a measured structure had an imaginary mode, and in 7 crystals whose lowest mode was at 20i to 73i cm⁻¹, VASP's lay within 9 cm⁻¹ of it."}, "notes": ["The remaining notes are on the crystal's structure and ground state.", "The gap in r²SCAN is typically 20 to 30% too narrow, by our tests."], "caution": "Some of these results are doubtful; see the notes after them.", "structure": {"cell": {"a": 5.83, "c": 7.465}, "sites": [["Ba", "1a", 0, 0, 0], ["Ba", "2d", "1/3", "2/3", 0.3352], ["Ga", "2d", "1/3", "2/3", 0.7774], ["Zr", "1b", 0, 0, 0.5], ["O", "2d", "1/3", "2/3", 0.0143], ["O", "6i", 0.1661, 0.8339, 0.6682]], "relaxed_in": "r²SCAN", "starting_structure": "a calculated one from the Alexandria database"}, "values": {"conductivity_W_per_m_K": null}, "ground_state": {"method": "r²SCAN", "program": "our DFT code", "energy_above_hull_meV_per_atom": 44, "magnetic_order": "none"}, "notes_on_the_results": {"notes": ["No conductivity was calculated, since the Boltzmann equation needs every phonon to be real.", "There are imaginary modes at 4 of the 4 wavevectors that were calculated. The lowest calculated mode is 96i cm⁻¹ at A. It has 67% of its kinetic energy on O and 33% on Ba, and moves the atoms mostly perpendicular to c. O moves furthest. So the crystal would distort at 0 K, unless zero-point motion prevents it. Heat can make such a structure stable, which harmonic phonons can't show."]}, "run_times": {"this_property": ["Our DFT code, r²SCAN single point, 15 runs (14 atoms, 4×4×4 k-mesh): 7 to 25 s each on 4 vCPUs (AMD EPYC), summing to 4.2 min.", "Our DFT code, r²SCAN single point, 35 runs (28 atoms, 32 k-points): 10 to 17 s each on 16 vCPUs (AMD EPYC), summing to 7.4 min.", "Our DFT code, r²SCAN DFPT permittivity and Born charges with their ground state (14 atoms, 48 k-points, further k-points of its own for the field's response): 11 s on 16 vCPUs (AMD EPYC).", "phonopy, phonon spectrum and thermal properties from given force constants (14 atoms): 3 s on 4 vCPUs (AMD EPYC).", "phonopy, phonon density of states from given force constants (14 atoms): 2 s on 4 vCPUs (AMD EPYC).", "Together these used 2.3 vCPU-hours."]}}